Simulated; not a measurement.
{"formula": "Zr4RuN2", "space_group": "Cmcm", "property": "electric field gradients and quadrupole couplings", "method": {"name": "r²SCAN", "program": "dft", "known_error": "In our tests on 74 crystals, 83 quadrupole couplings of various elements lay typically 10% from the measured ones, and within 25% four times in five, though small ones can be far off."}, "notes": ["The gradients are for atoms at rest. Vzz is the tensor's principal value of largest size. A coupling is the size of eQVzz/h, for the isotope's tabulated quadrupole moment Q (Stone, IAEA, INDC(NDS)-0833, 2021). A site's number counts its element's sites in the structure's order."], "caution": "Some of these results are doubtful; see the notes after them.", "structure": {"cell": {"a": 3.295, "b": 11.168, "c": 11.819}, "sites": [["Zr", "4a", 0, 0, 0], ["Zr", "4c", 0, 0.4277, 0.25], ["Zr", "8f", 0, 0.2681, 0.6083], ["Ru", "4c", 0, 0.1085, 0.25], ["N", "8f", 0, 0.3671, 0.0583]], "relaxed_in": "r²SCAN", "starting_structure": "a calculated one from the Alexandria database"}, "values": {"sites": {"Zr1": {"Vzz_1e21_V_per_m2": 3.75, "asymmetry": 0.49, "isotope": "91Zr", "quadrupole_coupling_size_MHz": 16.0, "highest_NQR_line_MHz": 4.59}, "Zr2": {"Vzz_1e21_V_per_m2": 4.91, "asymmetry": 0.14, "isotope": "91Zr", "quadrupole_coupling_size_MHz": 20.9, "highest_NQR_line_MHz": 6.24}, "Zr3": {"Vzz_1e21_V_per_m2": 3.47, "asymmetry": 0.72, "isotope": "91Zr", "quadrupole_coupling_size_MHz": 14.8, "highest_NQR_line_MHz": 4.1}, "Ru": {"Vzz_1e21_V_per_m2": -11.6, "asymmetry": 0.63, "isotope": "101Ru", "quadrupole_coupling_size_MHz": 129, "highest_NQR_line_MHz": 36.2}, "N": {"Vzz_1e21_V_per_m2": -0.4, "asymmetry": 0.41, "Vzz_axis": "at 87° to its shortest bond (to Zr)", "isotope": "14N", "quadrupole_coupling_size_MHz": 0.196, "highest_NQR_line_MHz": 0.167}}}, "ground_state": {"method": "r²SCAN", "program": "dft", "energy_above_hull_meV_per_atom": 54, "magnetic_order": "none"}, "notes_on_the_results": {"notes": ["By Löwdin's projections, N's p orbital along the axis of Vzz holds 1.42 electrons, and the two across it 1.40 each on average. These counts move charge from anions to cations, so they compare only between sites with like neighbours, and to about 0.03 electron. In our tests an imbalance of under 0.2 electron followed the gradient poorly.", "At Zr1, Zr2, Zr3 and Ru, a coarser mesh of k-points may change the gradient by up to a quarter, or by 0.04 × 10²¹ V/m² where it is small."]}, "run_times": {"this_property": ["r²SCAN single point with electric field gradients, 2 runs (14 atoms): 9 s (450 k-points) and 30 s (882 k-points) on 16 vCPUs.", "r²SCAN single point (14 atoms, 450 k-points): 12 s on 16 vCPUs (AMD EPYC).", "Together these used 14 vCPU-minutes."]}}